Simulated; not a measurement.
{"formula": "Hf2ZrNb", "space_group": "P4/mmm", "property": "orbital make-up of the electronic states", "method": {"name": "r²SCAN, with Löwdin's projections of the states", "program": "our DFT code", "known_error": "In our tests on 61 crystals, our DFT code and VASP agreed within 0.05 eV on a centre and 1 point on a share nine times in ten, but another choice of orbitals often changes a share by 10 to 60% of itself, and typically moves a centre by 0.1 eV, or by 0.3 for an early metal's d and 0.7 for a metal's p."}, "notes": ["Our DFT code projects the states on free atoms' orbitals, made orthogonal by Löwdin's method, and our own script averages over energy, so counts and shares are approximate.", "A shell's centre is the mean energy of the middle 80% of its filled states, over all its element's atoms, and its marks are the means around their 10% and 90% points. Its count includes its share of the bonds, so a formally empty shell has one too.", "Energies are from the Fermi level, and states are counted down to −17 eV. A shell may have gaps between its marks, so its centre is a mean and needn't be a level. Weight in a distant band can pull a mark far out, and the centre too.", "Densities of states are of both spins, and are converged to about 5%, except beside narrow peaks and in dips. Those at the Fermi level are averaged over about 0.1 eV, so beside a steep edge they take in its tail.", "The rest of the states lies in shells that aren't named, such as most elements' outer s, or in no orbital, as between the atoms. Most metals' empty p shells aren't projected on, so their neighbours' counts and shares take in part of that weight.", "These states are calculated without spin–orbit coupling, which would split Hf 5d."], "caution": "The crystal's structure or ground state is in some doubt; see the notes after the results.", "values": {"filled_shells": {"Hf 5d": {"electrons_per_atom": 3.0, "centre_eV": -1.41, "lower_mark_eV": -3.0, "upper_mark_eV": -0.2}, "Zr 4d": {"electrons_per_atom": 3.1, "centre_eV": -1.3, "lower_mark_eV": -3.0, "upper_mark_eV": -0.2}, "Nb 4d": {"electrons_per_atom": 4.4, "centre_eV": -1.48, "lower_mark_eV": -3.1, "upper_mark_eV": -0.4}}, "states_at_the_fermi_level_per_eV_per_atom": 1.42, "mean_states_per_eV_per_atom_in_ranges_from_the_fermi_level": {"−1.5 to 0 eV": 1.39, "−0.3 to 0 eV": 1.55, "0 to 0.3 eV": 1.46, "0 to 1.5 eV": 1.03}, "shares_at_the_fermi_level_percent": {"Hf 5d": 41, "Zr 4d": 25, "Nb 4d": 21, "the rest": 13}, "states_at_the_fermi_level_per_eV_per_atom_of_its_element": {"Hf 5d": 1.16, "Zr 4d": 1.44, "Nb 4d": 1.18}}, "structure": {"cell": {"a": 3.472, "c": 7.114}, "sites": [["Hf", "2g", 0, 0, 0.2784], ["Zr", "1c", 0.5, 0.5, 0], ["Nb", "1d", 0.5, 0.5, 0.5]], "relaxed_in": "r²SCAN", "starting_structure": "a calculated one from the Alexandria database"}, "ground_state": {"method": "r²SCAN", "program": "our DFT code", "energy_above_hull_meV_per_atom": 126, "magnetic_order": "antiferromagnetic", "kind_of_order_is_decided_in_this_method": false}, "notes_on_the_results": {"notes": ["Within 1.5 eV of the Fermi level the density of states, per eV and atom and averaged over about 0.1 eV, is highest (1.92) at −1.00 eV. It stays above half of that from −1.23 to +0.88 eV. Within 1.5 eV of the Fermi level it is lowest (0.38) at +1.40 eV.", "The remaining notes are on the crystal's structure and ground state.", "The magnetic order is undecided, since the lowest states are too close to rank with confidence. DFT often gives a metal weak moments that the real one lacks, so this one's may not be real."]}, "run_times": {"this_property": ["Our DFT code, r²SCAN single point with density of states (8 atoms, 245 k-points, 1,764-point k-mesh for the density of states, spin-polarised): 45 s on 16 vCPUs (Intel Xeon)."]}}